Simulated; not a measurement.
{"formula": "MnS2", "space_group": "Pa-3", "property": "relaxed structure and ground state", "method": {"name": "r²SCANh", "program": "dft", "in_general": "The crystal is relaxed with density functional theory in a plane-wave PAW code, using r²SCANh, a hybrid of r²SCAN with a tenth of exact exchange, with spin. DFT starts from a learned potential's guess (PET-MAD or PET-OMat) where that lies near the starting structure, and from the starting structure too where the guess goes far. A few collinear magnetic orders are tried wherever a moment survives, and the relaxation keeps the starting symmetry unless such an order lowers it. All this is at 0 K, for perfectly ordered crystals, without zero-point energy, spin–orbit coupling, a Hubbard U or long-range dispersion forces. Here r²SCAN relaxes each crystal first and searches its magnetic orders. r²SCANh then relaxes it again on a coarser k-mesh, and its energy is corrected to the usual mesh by the change that r²SCAN shows between the two. That leaves an error of about 2 meV per atom in an insulator, and up to 20 in a metal. Where both functionals give a crystal no moments and a gap of over 0.15 eV, and r²SCAN shows that the coarser mesh displaces its structure, that is corrected in the same way."}, "structure": {"cell": {"a": 6.088}, "sites": [["Mn", "4a", 0, 0, 0], ["S", "8c", 0.4013, 0.4013, 0.4013]], "relaxed_in": "r²SCANh", "starting_structure": "a measured one from the Crystallography Open Database", "before_relaxation": {"space_group": "Pa-3", "cell": {"a": 6.097}, "sites": [["Mn", "4a", 0, 0, 0], ["S", "8c", 0.4012, 0.4012, 0.4012]]}}, "values": {"volume_Å3_per_atom": 18.8, "density_g_per_cm3": 3.5, "formation_energy_eV_per_atom": -0.812, "band_gap_eV": 2.1, "least_direct_gap_eV": 2.27, "magnetic_order": "antiferromagnetic", "net_spin_moment_μB_per_formula_unit": 0.0, "largest_atomic_spin_moment_μB": 4.39}, "measured": ["The calculation began from the structure of COD 9008044 (Zeitschrift fur Kristallographie 89 182 1934)."], "notes_on_the_results": {"notes": ["Relaxed MnS₂: space group Pa-3, 12 atoms in the primitive cell, 18.80 Å³ per atom, 3.50 g/cm³", "Neighbours: Mn has 6 S at 2.59 Å [MnS₆ octahedron, angles 87 to 93°]. S has 1 S at 2.08 Å and 3 Mn at 2.59 Å.", "Formation energy: −0.812 eV per atom, from antiferromagnetic δ-Mn (space group Im-3m, not its usual form) and orthorhombic S₈ (space group Fddd).", "Magnetism: antiferromagnetic, with no net moment. Spins are opposed in 2/3 of the Mn–Mn pairs at 4.30 Å and in 1/3 at 6.09 Å. The moments within atomic spheres, whose radii are about 0.4 of each atom's shortest bond and so grow with it, are Mn ±4.39 μB. r²SCAN searched the magnetic orders from seven collinear starts, and its best with opposed spins was then relaxed in r²SCANh, as were parallel spins. In r²SCANh it lies 77 meV per Mn below them. In r²SCAN itself, the best order with opposed spins lies 115 meV per Mn below parallel spins.", "This order shifts atoms by up to 0.02 Å, which is averaged out in the structure above. Before that averaging, Mn has 6 S (2 at 2.57, 2 at 2.59 and 2 at 2.60 Å).", "r²SCAN had relaxed the crystal to 18.51 Å³ per atom.", "Band gap (r²SCANh): 2.10 eV, indirect. The least direct gap is 2.27 eV. That is in the zone of the magnetic cell, which is twice as large as the crystal's primitive cell and folds its bands. On this structure r²SCAN's gap is 1.17 eV, and its least direct gap is 1.37 eV."]}, "run_times": {"this_calculation": ["The learned potential PET-OMat, first guess at the structure, which DFT may not use (12 atoms): 10 s on 4 vCPUs (Intel Xeon).", "r²SCAN single point, 15 runs (spin-polarised): from 6 s (12 atoms, 32 k-points) to 77 s (24 atoms, 32 k-points, light settings) on 4 vCPUs, summing to 7.3 min.", "r²SCAN single point, 4 runs (spin-polarised): from 14 s (24 atoms, 32 k-points, light settings) to 30 s (24 atoms, 128 k-points) on 16 vCPUs, summing to 93 s.", "r²SCAN relaxation, 3 runs (spin-polarised): from 10 s (12 atoms, 5×5×5 k-mesh, 4 steps) to 67 s (12 atoms, 5×5×5 k-mesh, 5 steps) on 16 vCPUs (AMD EPYC), summing to 2.0 min.", "r²SCANh single point, 4 runs (spin-polarised): from 25 s (12 atoms, 32 k-points) to 4.0 min (24 atoms, 16 k-points) on 16 vCPUs (AMD EPYC), summing to 8.3 min.", "PBEsol+U single point, 2 runs (spin-polarised): 5 s (12 atoms, 3×3×3 k-mesh) and 9 s (24 atoms, 8 k-points) on 4 vCPUs.", "r²SCANh relaxation, 2 runs (spin-polarised, 4 steps): 67 s (12 atoms, 32 k-points) and 17 min (24 atoms, 16 k-points) on 16 vCPUs (AMD EPYC).", "r²SCAN single point with band energies, 3 runs (24 atoms, 100 k-points, spin-polarised): from 41 s (bands at 36 k-points) to 53 s (bands at 57 k-points) on 16 vCPUs (AMD EPYC), summing to 2.4 min.", "r²SCANh single point with band energies (24 atoms, 18 k-points, bands at 4 k-points, spin-polarised): 5.5 min on 16 vCPUs (AMD EPYC).", "Together these used 11 vCPU-hours."]}}